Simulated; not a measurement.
{"material": "amorphous Ta₆₀La₂₃Al₁₇ oxide", "nominal_atomic_percent": {"Al": 5.48, "La": 7.42, "O": 67.74, "Ta": 19.35}, "how_its_cells_were_made": "The learned potential PET-MAD-S 1.6 cooled 6 melts of about 99 atoms (starting temperature 3900 to 4400 K) at 85 to 97 K/ps, with its pressure corrected to DFT's, to 45% of their starting temperature, and then to 300 K in a few ps. VASP, in r²SCAN+rVV10 without spin, then relaxed each glass's atoms and volume at 0 K. Springs kept the hot anions from pairing. So fast a quench leaves more disorder than a real glass has, and the composition may really crystallise or unmix.", "cell": "Number 6 of 6. One cell's values scatter about the glass's.", "atoms_in_the_cell": {"Al": 6, "La": 7, "O": 67, "Ta": 19}, "structure": {"method": "A learned potential's quench, last relaxed in r²SCAN+rVV10 by our DFT code.", "cubic_cell_side_angstrom": 11.103, "positions_angstrom": {"Al": [[10.82, 10.84, 2.18], [6.83, 6.98, 3.19], [9.95, 9.68, 4.33], [2.8, 1.22, 10.24], [5.39, 5.68, 10.32], [10.74, 1.29, 11.03]], "La": [[9.94, 5.9, 4.71], [7.3, 8.62, 9.73], [10.21, 5.8, 9.89], [5.24, 0.86, 7.96], [4.43, 7.76, 5.97], [2.63, 10.85, 3.77], [4.12, 3.6, 2.03]], "O": [[7.66, 10.76, 8.74], [7.43, 2.74, 4.47], [5.75, 7.6, 2.0], [2.58, 0.38, 8.63], [0.79, 1.58, 6.56], [6.75, 8.21, 4.49], [4.64, 9.89, 4.89], [3.15, 4.97, 7.38], [8.57, 6.86, 2.93], [2.06, 3.81, 5.56], [0.21, 6.83, 7.36], [1.73, 1.94, 3.77], [8.49, 4.3, 10.1], [5.95, 4.47, 0.37], [2.77, 2.93, 10.7], [1.35, 10.06, 1.81], [2.03, 10.0, 6.81], [10.39, 10.53, 0.31], [0.14, 10.75, 3.94], [2.96, 9.11, 10.53], [3.65, 5.45, 10.29], [6.43, 7.79, 7.5], [4.08, 9.94, 1.94], [2.0, 8.59, 4.69], [3.85, 6.63, 4.1], [9.94, 1.75, 4.8], [0.25, 7.87, 0.26], [10.85, 3.92, 3.53], [1.34, 0.62, 10.9], [1.06, 4.65, 8.81], [10.88, 4.24, 6.25], [3.67, 1.4, 6.02], [8.48, 3.46, 1.64], [9.74, 9.28, 2.53], [8.57, 1.93, 7.18], [5.9, 9.81, 0.22], [10.76, 10.03, 6.75], [2.29, 4.93, 2.53], [8.79, 7.53, 0.14], [10.61, 1.5, 1.81], [8.86, 1.61, 10.83], [6.88, 2.21, 9.41], [4.44, 0.72, 10.51], [8.0, 5.13, 5.98], [8.48, 10.58, 4.73], [2.98, 7.49, 1.64], [8.57, 6.68, 8.5], [3.89, 1.34, 2.11], [0.27, 7.01, 2.92], [10.33, 8.19, 5.18], [11.03, 3.15, 11.07], [6.29, 1.92, 1.08], [5.6, 5.72, 6.1], [10.27, 5.45, 1.19], [4.58, 3.66, 4.42], [4.66, 9.67, 8.16], [6.55, 0.37, 5.88], [0.86, 9.64, 9.13], [10.5, 0.97, 9.02], [3.73, 2.76, 8.28], [6.48, 5.28, 3.44], [2.57, 7.79, 7.58], [5.4, 7.4, 10.48], [6.1, 5.21, 8.81], [6.39, 10.9, 2.81], [1.33, 6.36, 5.26], [5.75, 3.15, 6.61]], "Ta": [[5.23, 0.35, 1.16], [6.37, 4.3, 5.03], [8.24, 1.37, 5.43], [0.97, 9.6, 0.01], [2.9, 9.39, 8.59], [0.67, 0.16, 7.73], [1.25, 5.25, 6.84], [8.49, 1.25, 8.99], [4.52, 8.41, 0.9], [0.9, 8.39, 6.21], [7.41, 3.21, 0.03], [7.08, 6.07, 7.5], [6.43, 10.1, 4.45], [2.85, 4.16, 9.27], [10.33, 3.56, 1.66], [9.91, 7.49, 1.68], [0.53, 2.68, 4.89], [2.24, 6.65, 3.19], [3.84, 3.18, 6.22]]}}, "density": {"method": "The volume that VASP's r²SCAN+rVV10 gave after the learned potential's quench.", "known_error": "It was 4% from the measured density (root mean square) in 45 oxide glasses and dense films.", "g_per_cm3": 6.85}, "thermal_conductivity": {"method": "Calculated by the harmonic theory of Allen and Feldman, in r²SCAN+rVV10 without spin, by our plane-wave PAW DFT code. That relaxed the cell's atoms again at its volume, to 0.003 eV/Å, and found its force constants by perturbation theory, at 500 eV and Γ. They were interpolated to 4×4×4 wavevectors, with the long-ranged forces of the Born charges. A mode's diffusivity sums its couplings to the others by the heat flux, and we gave that sum's delta function a Gaussian's standard deviation of 1.1 meV, which is four spacings of the lower half of the modes. The modes have Bose–Einstein statistics, and the structure is frozen at every temperature. Anharmonicity, the long free paths of sound waves, any electrons' heat and a film's interfaces are left out.", "known_error": "It usually reads low, and it failed its check on films. For about 55 bulk oxide glasses at room temperature, it gave a median 0.8 of the measured value, and 0.65 to 1.1 for eight in ten. About a quarter of those were measured as diffusivities, which we multiplied by our own heat capacities. For 19 oxide and nitride films the median was 0.8 too, but that range was 0.5 to 1.6, and it predicted the changes between one laboratory's films no better than assuming none. In–Zn and In–Ga–Zn oxides read 0.45 to 0.75, and no oxide of Hf or Zr could be checked. Other temperatures are nearly unchecked, and the cold values can be much lower still, as Si₃N₄'s was at 100 K.", "at_300_k_w_per_m_k": 0.656, "along_x_y_and_z_at_300_k_w_per_m_k": [0.631, 0.683, 0.655], "by_temperature_w_per_m_k": {"100 K": 0.334, "150 K": 0.45, "200 K": 0.539, "250 K": 0.606, "300 K": 0.656, "400 K": 0.722, "500 K": 0.76, "600 K": 0.784}}, "dielectric_response": {"method": "Perturbation theory in r²SCAN+rVV10 by our DFT code, on a shifted 2×2×2 mesh, with the ions' part from the harmonic modes at Γ. One soft mode can dominate that part in a cell.", "known_error": "These weren't themselves checked against measurements. In 356 oxide cells both constants were a median 2% above those of a method in VASP, whose static constant erred by about 25% against measured oxides. That one was 1.6 to 1.8 times too high for five of nine films with much La or Zr, and only 0.4 to 0.6 of the four highest measured constants, those of Nb₂O₅, SrTa₂O₆, LaLuO₃ and a bismuth borate.", "electronic_dielectric_constant": 3.93, "static_dielectric_constant": 17.1, "mean_born_charges_e": {"Al": 3.05, "La": 4.42, "O": -2.32, "Ta": 5.59}}, "run_times": ["r²SCAN+rVV10 relaxation, perturbation theory with a field and Allen–Feldman sums in our DFT code (99 atoms): 631 s on 16 vCPUs (AMD EPYC)."]}